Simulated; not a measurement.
{"formula": "ScPSe2S2", "space_group": "P-1", "property": "electric field gradients and quadrupole couplings", "method": {"name": "r²SCAN+rVV10", "program": "dft", "known_error": "In our tests on 74 crystals, 83 quadrupole couplings of various elements lay typically 10% from the measured ones, and within 25% four times in five, though small ones can be far off."}, "notes": ["The gradients are for atoms at rest. Vzz is the tensor's principal value of largest size. A coupling is the size of eQVzz/h, for the isotope's tabulated quadrupole moment Q (Stone, IAEA, INDC(NDS)-0833, 2021). A site's number counts its element's sites in the structure's order.", "The remaining notes are on the crystal's structure and ground state.", "The gap in r²SCAN+rVV10 is typically 20 to 30% too narrow, by our tests."], "structure": {"cell": {"a": 6.315, "b": 6.534, "c": 6.83, "alpha": 87.11, "beta": 87.93, "gamma": 82.98}, "sites": [["Sc", "2i", 0.199, 0.203, 0.0612], ["P", "2i", 0.3037, 0.7568, 0.8074], ["Se", "2i", 0.3979, 0.7787, 0.1143], ["Se", "2i", 0.412, 0.2663, 0.3808], ["S", "2i", 0.0861, 0.0143, 0.7511], ["S", "2i", 0.1104, 0.5284, 0.7819]], "relaxed_in": "r²SCAN+rVV10", "starting_structure": "a calculated one from the Open Quantum Materials Database"}, "values": {"sites": {"Sc": {"Vzz_1e21_V_per_m2": -1.58, "asymmetry": 0.72, "Vzz_axis": "at 31° to its shortest bond (to S)", "isotope": "45Sc", "quadrupole_coupling_size_MHz": 8.41, "highest_NQR_line_MHz": 1.7}, "P": {"Vzz_1e21_V_per_m2": -1.5, "asymmetry": 0.11}, "Se1": {"Vzz_1e21_V_per_m2": 40.4, "asymmetry": 0.19}, "Se2": {"Vzz_1e21_V_per_m2": 44.1, "asymmetry": 0.19}, "S1": {"Vzz_1e21_V_per_m2": 16.4, "asymmetry": 0.12, "isotope": "33S", "quadrupole_coupling_size_MHz": 27.4, "highest_NQR_line_MHz": 13.8}, "S2": {"Vzz_1e21_V_per_m2": 16.9, "asymmetry": 0.16, "isotope": "33S", "quadrupole_coupling_size_MHz": 28.4, "highest_NQR_line_MHz": 14.3}}}, "ground_state": {"method": "r²SCAN+rVV10", "program": "dft", "energy_above_hull_meV_per_atom": 6, "magnetic_order": "none"}, "run_times": {"this_property": ["r²SCAN+rVV10 single point with electric field gradients (12 atoms, 144 k-points): 11 s on 16 vCPUs (AMD EPYC)."]}}